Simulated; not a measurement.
{"formula": "AgRuO4", "space_group": "I-4", "property": "relaxed structure and formation energy", "method": {"name": "r²SCAN", "program": "dft", "known_error": "On oxides and halides in our tests, it missed measured formation enthalpies by 0.07 eV per atom and volumes by 1% on average. Its competing phases and elements may have used any of our builds. Put on one zero, their energies agreed within 0.13 meV per atom in nine of ten, but about one magnetic run in fifty ended in another state."}, "notes": ["The hull is built from a list of measured and predicted phases of these elements, in the same method. Most of those were relaxed by a learned potential and then loosely by DFT, which in a few left the potential's cell as it was.", "In our tests the cohesive energies of 22 transition metals missed by 0.4 eV per atom on average, and a compound carries its elements' errors in proportion.", "The states at the Fermi level are averaged over about 0.1 eV.", "The formation energy is relative to fcc Ag, hcp Ru and O₂ molecules.", "Without a U, r²SCAN can turn an insulating oxide or halide with moments into a metal.", "The calculation leaves out spin–orbit coupling, which is strong on Ru, and can change or remove the moments, and with them the order and any gap.", "r²SCAN can give a metal moments that are too large, or that the real one lacks, and can choose the wrong order."], "caution": "Some of these results are doubtful; see the notes after them.", "values": {"formation_energy_eV_per_atom": -0.578, "energy_above_hull_meV_per_atom": 99, "cohesive_energy_eV_per_atom": 4.0, "band_gap_eV": 0.0, "states_at_fermi_level_per_eV_per_atom": 0.63, "unenhanced_sommerfeld_coefficient_mJ_per_K2_per_mol_of_atoms": 1.48, "density_g_per_cm3": 4.64, "volume_Å3_per_atom": 16.27, "magnetic_order": "ferromagnetic", "kind_of_order_is_decided_in_this_method": false, "net_moment_μB_per_formula_unit": 0.99, "dimensions_of_bonding": 3, "is_polar": false, "nearest_neighbours_Å": {"Ru–O": 1.74, "Ag–O": 2.22}, "neighbours": {"Ag": "4 O at 2.22 Å [AgO₄ square]", "Ru": "4 O at 1.74 Å [RuO₄ tetrahedron]", "O": "1 Ru at 1.74 Å and 1 Ag at 2.22 Å (Ru–O–Ag 121°)"}, "shortest_distances_of_other_pairs_Å": {"Ag–Ru": 3.46}, "lowest_mixture_of_other_formulas": [{"formula": "Ag2Ru2O7", "space_group": "Fd-3m", "share_of_atoms": 0.917, "formation_energy_eV_per_atom": -0.737, "structure_is_by_analogy": true}, {"formula": "O2", "space_group": "C2/m", "share_of_atoms": 0.083, "formation_energy_eV_per_atom": -0.028, "structure_is_from": "the Materials Project"}], "energy_above_that_mixture_meV_per_atom": 99}, "structure": {"cell": {"a": 6.535, "c": 4.57}, "sites": [["Ag", "2a", 0, 0, 0], ["Ru", "2c", 0, 0.5, 0.25], ["O", "8g", 0.1171, 0.3183, 0.028]], "relaxed_in": "r²SCAN", "before_relaxation": {"source": "a calculated one from the Alexandria database", "space_group": "I-4", "cell": {"a": 6.696, "c": 5.223}, "sites": [["Ag", "2a", 0, 0, 0], ["Ru", "2c", 0, 0.5, 0.25], ["O", "8g", 0.1085, 0.3137, 0.055]]}}, "notes_on_the_results": {"notes": ["DFT reaches this structure both by itself and after a learned potential has taken the relaxation's first steps. No distortion of lower symmetry was looked for, except any that an order of spins or orbitals brings, so the crystal may be unstable against one.", "Through its 4 O, Ag shares corners with 4 Ru. Through its 4 O, Ru shares corners with 4 Ag.", "Another structure of this formula, one from the Materials Project in space group I4_1/a, lies 83 meV per atom below the crystal. That structure has a formation energy of −0.661 eV per atom and 12.8 Å³ per atom, and is listed with 12 atoms in its primitive cell. On its own mesh of k-points, that structure's gap is zero in r²SCAN.", "The magnetic order is undecided, since the lowest states are too close to rank with confidence.", "The Ru ions lie on a symmetry axis and, by a rough count from the net moment, may have their d level partly filled. Uniform strains that split it led to no clearly lower state, but no run started from a Jahn–Teller distortion that alternates from ion to ion. So r²SCAN could have missed a gap that needs such a distortion, or an order of the orbitals or charges."]}, "run_times": {"relaxation_and_ground_state": ["The learned potential PET-MAD, first guess at the structure, which DFT may not use (6 atoms): 12 s on 4 vCPUs (AMD EPYC).", "r²SCAN single point, 16 runs: from 7 s (6 atoms, 96 k-points, spin-polarised) to 17 s (12 atoms, 90 k-points, spin-polarised, light settings) on 4 vCPUs (AMD EPYC), summing to 2.6 min.", "r²SCAN single point, 16 runs (spin-polarised): from 8 s (12 atoms, 128 k-points, light settings) to 59 s (24 atoms, 320 k-points) on 16 vCPUs, summing to 4.7 min.", "r²SCAN relaxation, 8 runs (spin-polarised): from 11 s (6 atoms, 360 k-points, 8 steps) to 51 s (24 atoms, 96 k-points, 8 steps) on 16 vCPUs, summing to 4.4 min.", "r²SCAN relaxation, 2 runs (6 atoms, spin-polarised): 14 s (192 k-points, 2 steps) and 20 s (5×5×5 k-mesh, 7 steps) on 4 vCPUs (AMD EPYC).", "r²SCAN single point with band energies, 2 runs (6 atoms, 1,280 k-points, spin-polarised): 15 s (bands at 3 k-points) and 26 s (bands at 365 k-points) on 16 vCPUs (Intel Xeon).", "Together these used 2.8 vCPU-hours."]}}